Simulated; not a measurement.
{"title": "Cl₂ breaking the Si–Ge back bond of (*Ge)₂(*GeH)SiH, on Si₀.₅Ge₀.₅(100)-(2×1), with one H on each dimer atom, at site 4", "sort": "cleavage of a back bond", "process": "chemical etching, by neutral molecules or atoms in a vacuum, with no ions, light or solvent", "equation": "(*Ge)₂(*GeH)SiH + Cl₂(g) → (*Ge)(*GeH)SiHCl + *GeCl", "notation": "A star marks an atom that is bound to the rest of the solid, a dot a dangling bond, and (g) one molecule or atom in the gas.", "surface": "Si₀.₅Ge₀.₅(100)-(2×1), with one H on each dimer atom.", "molecules": ["Cl₂, chlorine"], "series": [{"series": "A molecule breaks one of a surface atom's bonds (the proton's relay: none; the surface: Si₀.₅Ge₀.₅(100)-(2×1), with one H on each dimer atom; the site: 4; the bond: to *Ge (a back bond); the atom's end groups: H; the atom's bonds to the solid: 3)", "what_changes": "the etchant", "here": "Cl₂"}, {"series": "A molecule breaks one of a surface atom's bonds (the etchant: Cl₂; the proton's relay: none; the surface: Si₀.₅Ge₀.₅(100)-(2×1), with one H on each dimer atom; the site: 4; the atom's end groups: H; the atom's bonds to the solid: 3; the kind of bond: one to the solid)", "what_changes": "the bond", "here": "to *Ge (a back bond)"}, {"series": "A molecule breaks one of a surface atom's bonds (the etchant: Cl₂; the proton's relay: none; the atom's end groups: H; the atom's bonds to the solid: 3; the kind of bond: one to the solid)", "what_changes": "the surface and its site, and where an atom has unlike bonds the one that breaks", "here": "Si₀.₅Ge₀.₅(100)-(2×1), with one H on each dimer atom; site 4; (*Ge)₂(*GeH)SiH; bond to *Ge (a back bond)"}], "method": {"slab": "The slab was cut from the bulk crystal, with 7 atomic layers and an H-capped back. The lowest 2 layers and their H are held. For this record DFT relaxed all but the 32 held atoms of the slab's 80 (Ge₂₈Si₂₈H₂₄), in a periodic cell of 11.07 by 11.07 Å at 90° (1.22 nm²) that is 25 Å high. The cell's sides and the held atoms' places were set beforehand, with our DFT code, another plane-wave PAW code.", "dft": "Plane-wave PAW DFT in VASP 6.6.1, with a cutoff of 500 eV, a 2×2 mesh of k-points shifted from Γ by 0.5 and 0.5 of a step, Gaussian smearing of 0.01 eV and a dipole correction. Each gas is one molecule in a box, at the same cutoff. The PAW datasets are VASP's Cl_h, Ge_GW, Ge_d, H_GW and Si, whose projectors are applied in real space on slabs. Of an element's two, the one with the d shell as valence is for its atoms in the bonds that the search named, those that leave, those bound to N, O or F before the step, and a gas's. Structures were converged on r²SCAN+rVV10's own forces, to 0.03 eV/Å unless a doubt says otherwise, by our optimiser, in which a learned potential only chooses the next point. Each energy is then a single point from a fresh start, with its total moment held at a whole number. Where a closed shell on a slab had orbitals that polarise easily, or a narrow gap, a start with opposed moments was tried too, and a triplet if that won, if the gap was narrow or, in r²SCAN+rVV10, if one atom had filled and empty levels close together. A molecule with a small gap was tried at other total moments. Other methods began from r²SCAN+rVV10's moments, and on a slab kept an open shell's total. The lowest state is given, and that search can miss a lower one. The values in HSE06-D3(BJ), rev-vdW-DF2 and RPBE are such single points on r²SCAN+rVV10's structures, and not those methods' own minima or saddles. RPBE has no dispersion term, so can put a state that dispersion binds, as it does a large adsorbed molecule, far too high. Short launches in RPBE start each run, seed its spins, and print the charges of r²SCAN+rVV10's orbitals, which they then hold still. Their energies and forces, of which VASP can warn, aren't used. HSE06's exact exchange is on VASP's coarser grid (PRECFOCK = Fast), which by an estimate puts about 1% of such cases off by 0.02 to 0.05 eV, or over 10% of a small value.", "search": "Paths were searched with the potential PET-MAD (PET-MAD-S 1.6, learned from r²SCAN without spin), with D3(BJ) added. From 2 choices of reacting atoms it relaxed 112 poses with the bonds half made, tried to climb from 16 of them to saddles, and drove the bonds from 26 other starts, and found 1 path. One of the lowest paths was then tried in DFT. A path, or another reaction altogether, may exist. Beside those counts, a second search from 40 new starts, with another learned potential, offered DFT no further path. Paths that begin after some other reaction were refused. That was so for 11 of the first search's tries, so another reaction may come first. Products with no other broken bond were also sought from every side of the bond. In a further try DFT started again from 1 saddle of earlier searches, with the product at any like bond now counting. Of 1 start, none gave the step's new bonds with no other change, and none took the etchant to another atom or bond.", "zero_point_terms": "They are harmonic, from the vibrations of 12 atoms at and around the reacting bonds, with all the others held. DFT's are from central differences of 0.03 Å, which soften the turning of an X–H, so that a free H₂'s or HF's reads up to about 200i cm⁻¹. "}, "known_errors": ["Where 17 saddles from the same search were set against experiments, mostly for small molecules on silicon and metals, r²SCAN+rVV10's energy from the gas was off by 0.38 eV on average (70% of their mean size), and too low in 16. Against seven measured activation energies of eliminations from silanes, halodisilanes and germanes in the gas, r²SCAN+rVV10 with zero-point terms was off by 0.18 eV on average (8%), and missed our mark on the changes between like reactions (0.28 eV off, or about 100% of their mean size). On those molecules ωB97M-V (7%) and CCSD(T) (5%) met our marks. The highest step of one atom's removal didn't predict the measured activation energies of eight whole etches of Si and SiO₂, and missed our mark. Three of those, all by halogens or their atoms, had a stage for which no path to a stable product was found, and the other five were off by 0.8 eV on average (about 80%). These checks, and any counts of repeated searches, are from calculations in our DFT code, another code. The quickest 26 of 28 steps that were searched afresh in both codes had the same sort of outcome, though in one a search found only a part of the path. Their r²SCAN+rVV10 barriers and other energies differed by a mean 0.018 eV (under 2%), and by at most 0.05 eV but for two reaction energies (0.13 and 0.28 eV), whose searches probably found different products. The other 2 weren't compared.", "In a random 44 steps with a whole barrier, a harder search from another seed moved that by a mean 0.04 eV (3%), and lowered no highest saddle by over 0.05 eV, but in two it found only a barrier 0.3 or 0.5 eV (5 or 48%) higher. Of eight with a partial or stray path, it lowered one by 1.05 eV (75% of those barriers' mean). Of 11 with no barrier, it gave a saddle in one. ", "Energies are electronic ones, extrapolated to no smearing, with no zero-point, thermal or entropy terms and no spin–orbit coupling. They hold for this slab and coverage, and the slab's size wasn't varied for this case."], "doubts": ["In this step both of the molecule's halves form new bonds. A step in which one atom is taken and the rest escapes as a radical wasn't searched, and may be easier.", "The alloy is one random arrangement, with each layer half Ge and every dimer Si–Ge, whereas Ge gathers at a real face."], "reacting_bonds": {"mechanism_searched": "The reacting Si atom gains Cl, and the Ge atom from which it parts gains Cl.", "where_the_product's_search_began": "directly", "bonds_to_form": ["Si53–Cl81", "Ge45–Cl82"], "bonds_to_break": ["Cl81–Cl82", "Si53–Ge45"]}, "outcome": "No path for this step was found, so the barrier is unknown. The search ended thus: “A fragment took another site first.” The product is the lowest that a separate search with the potential found, relaxed by DFT.", "values": [{"quantity": "barrier", "definition": "No path was found.", "eV": null}, {"quantity": "adsorption energy", "definition": "The energy of the adsorbed complex less that of the reactants apart. It's negative where the gas binds, before it reacts. Only places near the reacting sites were searched.", "eV": {"r²SCAN+rVV10": -0.3, "HSE06-D3(BJ)": -0.28, "rev-vdW-DF2": -0.35, "RPBE": 0.06}, "agreement": "The slab's 3 methods with dispersion agree on the sign, and span 0.07 eV, or 23% of r²SCAN+rVV10's value. RPBE, without dispersion, has the opposite sign to r²SCAN+rVV10.", "zero_point_term_to_add_eV": {"r²SCAN+rVV10": -0.01}}, {"quantity": "reaction energy", "definition": "The energy of the surface after the step less that of the reactants apart. It's negative where the step releases energy.", "eV": {"r²SCAN+rVV10": -2.07, "HSE06-D3(BJ)": -1.99, "rev-vdW-DF2": -1.98, "RPBE": -1.21}, "agreement": "The slab's 3 methods with dispersion agree on the sign, and span 0.09 eV, or 4% of r²SCAN+rVV10's value. RPBE, without dispersion, has the same sign as r²SCAN+rVV10.", "zero_point_term_to_add_eV": {"r²SCAN+rVV10": 0.04}}], "states": {"about": "All of these are r²SCAN+rVV10's, unless a key names another method. An atom's number is its place in the cell, and a bonded neighbour is any atom within about 1.3 times the sum of the covalent radii, which at a saddle can be a mere contact. Energies count from the surface before the step, with any arriving gas far away. Stiff vibrations are the harmonic ones above 1300 cm⁻¹, of the atoms around the reacting bonds alone. A slab's gap and edges are those of the whole thin slab at its k-points, surface states and underside included, so they aren't the material's own. Those points omit Γ, so they can overstate even the slab's gap, and serve only to compare states. Where a molecule has no bound empty level, its LUMO is a state of its box. The dipole is the whole cell's, and is positive where its positive end is on top. Bader's charges are left out where their basins were doubtful, and on a slab with covalent bonds between like atoms, where their signs can mislead. Hirshfeld's are on another scale, and are usually several times smaller. ", "in_order": [{"state": "the surface before the step", "is": "a minimum", "lengths_Å": {"Si53–Ge45": 2.39}, "stiff_vibrations_per_cm": [2078, 2085, 2160], "bonded_neighbours_Å": {"Ge45": "Si53 2.39, Si37 2.40, Si40 2.44, Ge52 2.45", "Si53": "H77 1.49, Ge46 2.38, Ge45 2.39, Ge50 2.45"}, "hirshfeld_charges_e": {"Ge45": -0.01, "Si53": 0.08}, "gap_eV": {"r²SCAN+rVV10": 1.68, "HSE06-D3(BJ)": 2.07}, "band_edges_from_the_vacuum_eV": {"r²SCAN+rVV10": {"highest_filled": -5.06, "lowest_empty": -3.38}, "HSE06-D3(BJ)": {"highest_filled": -5.27, "lowest_empty": -3.2}}, "dipole_e_Å": 0.01}, {"state": "the arriving gas", "is": "a molecule of Cl₂", "lengths_Å": {"Cl81–Cl82": 1.99}, "bonded_neighbours_Å": {"Cl81": "Cl82 1.99", "Cl82": "Cl81 1.99"}, "hirshfeld_charges_e": {"Cl81": 0.0, "Cl82": 0.0}, "homo_lumo_gap_eV": {"r²SCAN+rVV10": 3.5, "HSE06-D3(BJ)": 4.8}}, {"state": "the adsorbed complex", "is": "a minimum off the path, the lowest that was found with the gas whole, which may lie at another site", "energy_eV": -0.3, "lengths_Å": {"Cl81–Cl82": 2.07, "Cl82–H76": 2.0, "Cl82–Ge52": 3.27}, "stiff_vibrations_per_cm": [1836, 2089, 2173], "bonded_neighbours_Å": {"Ge52": "H76 1.58, Ge44 2.44, Ge45 2.44, Si49 2.46", "H76": "Ge52 1.58", "Cl81": "Cl82 2.07", "Cl82": "Cl81 2.07"}, "hirshfeld_charges_e": {"Ge52": 0.06, "H76": -0.06, "Cl81": -0.05, "Cl82": 0.02}, "gap_eV": {"r²SCAN+rVV10": 1.17, "HSE06-D3(BJ)": 1.74}, "dipole_e_Å": -0.22}, {"state": "the surface after the step", "is": "a minimum", "energy_eV": -2.07, "lengths_Å": {"Si53–Cl81": 2.07, "Ge45–Cl82": 2.27, "Cl81–Cl82": 3.17, "Si53–Ge45": 4.04}, "stiff_vibrations_per_cm": [2077, 2109, 2147], "bonded_neighbours_Å": {"Ge45": "Cl82 2.27, Si40 2.39, Si37 2.46, Ge52 2.44", "Si53": "H77 1.49, Cl81 2.07, Ge50 2.39, Ge46 2.51", "Cl81": "Si53 2.07", "Cl82": "Ge45 2.27"}, "hirshfeld_charges_e": {"Ge45": 0.1, "Si53": 0.16, "Cl81": -0.11, "Cl82": -0.1}, "gap_eV": {"r²SCAN+rVV10": 1.72, "HSE06-D3(BJ)": 2.12}, "band_edges_from_the_vacuum_eV": {"r²SCAN+rVV10": {"highest_filled": -5.41, "lowest_empty": -3.7}, "HSE06-D3(BJ)": {"highest_filled": -5.64, "lowest_empty": -3.51}}, "dipole_e_Å": -0.22}]}, "structures": {"about": "Positions in Å of the reacting groups and the atoms that hold them, with the vacuum along +z. The minima and saddles are r²SCAN+rVV10's. The slab is periodic in its plane, so two bonded atoms may be printed a cell apart.", "the surface before the step": "Si37 8.28 5.54 12.37; Si40 11.11 2.76 12.59; Ge45 9.64 4.24 13.86; Ge46 12.35 6.98 13.94; Ge50 8.80 7.78 15.14; Ge52 7.78 3.32 15.17; Si53 10.52 6.05 15.15; H77 10.86 5.65 16.54", "the surface after the step": "Si37 8.40 5.60 12.47; Si40 11.11 2.63 12.42; Ge45 9.63 3.92 13.79; Ge46 12.21 7.06 14.16; Ge50 8.54 8.19 15.19; Ge52 7.74 3.28 15.19; Si53 10.53 7.16 16.02; H77 11.15 8.28 16.80; Cl81 10.04 5.85 17.55; Cl82 11.36 4.11 15.25"}, "run_times": ["search for the step's paths with the learned potential PET-MAD and D3(BJ), 2 runs (82 atoms): 1,488 to 3,320 s each on 16 vCPUs (Intel Xeon).", "starts for a second search with the learned potential PET-MAD and D3(BJ), 2 runs (82 atoms): 154 to 291 s each on 8 vCPUs (AMD EPYC, Intel Xeon).", "searches for saddles and their ends with a learned potential, and not DFT, 2 runs (82 atoms): 187 to 248 s each on one shared H100.", "r²SCAN+rVV10 relaxation in VASP, with the learned potential PET-MAD choosing the steps, 10 runs (80 to 82 atoms): 321 to 950 s each on 32 vCPUs (AMD EPYC, Intel Xeon).", "r²SCAN+rVV10 single point in VASP, after a rough start in RPBE, 16 runs (80 to 82 atoms): 230 to 2,482 s each on 32 vCPUs (AMD EPYC, Intel Xeon).", "r²SCAN+rVV10 relaxation of a molecule in VASP, with the learned potential PET-MAD choosing the steps (2 atoms): 92 s on 8 vCPUs (AMD EPYC).", "r²SCAN+rVV10 single point of a molecule in VASP, after a rough start in RPBE (2 atoms): 130 s on 8 vCPUs (AMD EPYC).", "r²SCAN+rVV10 search for saddles and their ends in VASP, with the learned potential PET-MAD choosing the steps, 3 runs (82 atoms): 17,445 to 77,963 s each on 32 vCPUs (AMD EPYC, Intel Xeon).", "search for the lowest product with the learned potential PET-MAD and D3(BJ) (82 atoms): 166 s on 16 vCPUs (AMD EPYC).", "rev-vdW-DF2 single point of a molecule in VASP, after a rough start in RPBE (2 atoms): 137 s on 8 vCPUs (AMD EPYC).", "RPBE single point of a molecule in VASP, after a rough start in RPBE (2 atoms): 50 s on 8 vCPUs (AMD EPYC).", "HSE06-D3(BJ) single point of a molecule in VASP, after a rough start in RPBE (2 atoms): 31 s on 8 vCPUs (AMD EPYC).", "rev-vdW-DF2 single point in VASP, after a rough start in RPBE, 6 runs (80 to 82 atoms): 224 to 366 s each on 16 vCPUs (AMD EPYC, Intel Xeon).", "RPBE single point in VASP, after a rough start in RPBE, 6 runs (80 to 82 atoms): 127 to 194 s each on 16 vCPUs (AMD EPYC, Intel Xeon).", "HSE06-D3(BJ) single point in VASP, after a rough start in RPBE, 7 runs (80 to 82 atoms): 692 to 10,046 s each on 32 vCPUs (AMD EPYC, Intel Xeon).", "r²SCAN+rVV10 force constants by finite differences in VASP, 7 runs (80 to 82 atoms): 3,366 to 7,912 s each on 32 vCPUs (AMD EPYC, Intel Xeon).", "r²SCAN+rVV10 force constants by finite differences in VASP (2 atoms): 271 s on 8 vCPUs (AMD EPYC).", "rev-vdW-DF2 single point in VASP, after a rough start in RPBE (82 atoms): 1,179 s on 32 vCPUs (Intel Xeon).", "RPBE single point in VASP, after a rough start in RPBE (82 atoms): 1,054 s on 32 vCPUs (Intel Xeon).", "search for open lines to the bond with the learned potential PET-MAD and D3(BJ) (82 atoms): 360 s on 16 vCPUs (AMD EPYC).", "r²SCAN+rVV10 search for a direct attack in VASP, with the learned potential PET-MAD choosing the steps (82 atoms): 410 s on 32 vCPUs (Intel Xeon).", "search for an intact product with the learned potential PET-MAD and D3(BJ) (82 atoms): 280 s on 16 vCPUs (AMD EPYC)."]}